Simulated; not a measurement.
{"formula": "Cs3MgMn2Cl9", "space_group": "R3m", "property": "electric field gradients and quadrupole couplings", "method": {"name": "r²SCAN+U+rVV10 (U = 1.7 eV on Mn)", "program": "dft", "known_error": "In our tests on 74 crystals, none a known magnet or with a U, 83 quadrupole couplings lay typically 10% from the measured ones, but small ones can be far off, and in four salts with nearly degenerate d orbitals Fe's Mössbauer splittings were mostly 1.6 to 3 times too large."}, "notes": ["The gradients are for atoms at rest. Vzz is the tensor's principal value of largest size. A coupling is the size of eQVzz/h, for the isotope's tabulated quadrupole moment Q (Stone, IAEA, INDC(NDS)-0833, 2021). A site's number counts its element's sites in the structure's order.", "The gradients are those of the magnetic state, whose order, uneven filling of the orbitals or slight distortion can give a site a gradient or an asymmetry that the structure's symmetry forbids. Where it makes a site's atoms differ, the largest is given. An NQR line leaves out the hyperfine field of that order, which would split it.", "The remaining notes are on the crystal's structure and ground state.", "In our tests on five chlorides and bromides, the gap in r²SCAN with a U was up to 1.5 eV too narrow.", "r²SCAN+U+rVV10 can choose the wrong magnetic order, or give one to a crystal that really has none."], "structure": {"cell": {"a": 7.218, "c": 27.1}, "sites": [["Cs", "3a", 0, 0, 0], ["Cs", "3a", 0, 0, 0.2197], ["Cs", "3a", 0, 0, 0.4387], ["Mg", "3a", 0, 0, 0.6043], ["Mn", "3a", 0, 0, 0.7201], ["Mn", "3a", 0, 0, 0.8356], ["Cl", "9b", 0.1602, 0.8398, 0.777], ["Cl", "9b", 0.1652, 0.8348, 0.5532], ["Cl", "9b", 0.1751, 0.8249, 0.3284]], "relaxed_in": "r²SCAN+U+rVV10 (U = 1.7 eV on Mn)", "starting_structure": "a calculated one, made by putting other elements into a structure from the Materials Project or the Crystallography Open Database and relaxing it with the learned potential PET-OMat"}, "values": {"sites": {"Cs1": {"Vzz_1e21_V_per_m2": 2.33, "asymmetry": 0.0, "isotope": "133Cs", "quadrupole_coupling_size_MHz": 0.193, "highest_NQR_line_MHz": 0.041}, "Cs2": {"Vzz_1e21_V_per_m2": 1.49, "asymmetry": 0.0, "isotope": "133Cs", "quadrupole_coupling_size_MHz": 0.123, "highest_NQR_line_MHz": 0.026}, "Cs3": {"Vzz_1e21_V_per_m2": 2.19, "asymmetry": 0.0, "isotope": "133Cs", "quadrupole_coupling_size_MHz": 0.181, "highest_NQR_line_MHz": 0.039}, "Mg": {"Vzz_1e21_V_per_m2": -0.031, "asymmetry": 0.03, "isotope": "25Mg", "quadrupole_coupling_size_MHz": 0.149, "highest_NQR_line_MHz": 0.045}, "Mn1": {"Vzz_1e21_V_per_m2": -0.73, "asymmetry": 0.0, "isotope": "55Mn", "quadrupole_coupling_size_MHz": 5.82, "highest_NQR_line_MHz": 1.75}, "Mn2": {"Vzz_1e21_V_per_m2": -0.025, "asymmetry": 0.12, "isotope": "55Mn", "quadrupole_coupling_size_MHz": 0.197, "highest_NQR_line_MHz": 0.059}, "Cl1": {"Vzz_1e21_V_per_m2": -5.57, "asymmetry": 0.37, "Vzz_axis": "at right angles to c", "isotope": "35Cl", "quadrupole_coupling_size_MHz": 11.0, "highest_NQR_line_MHz": 5.63}, "Cl2": {"Vzz_1e21_V_per_m2": 9.12, "asymmetry": 0.01, "Vzz_axis": "along its bonds to Mg and Mn", "isotope": "35Cl", "quadrupole_coupling_size_MHz": 18.0, "highest_NQR_line_MHz": 9.01}, "Cl3": {"Vzz_1e21_V_per_m2": -5.19, "asymmetry": 0.32, "Vzz_axis": "at right angles to c", "isotope": "35Cl", "quadrupole_coupling_size_MHz": 10.2, "highest_NQR_line_MHz": 5.21}}}, "ground_state": {"method": "r²SCAN+U+rVV10", "program": "dft", "energy_above_hull_meV_per_atom": 2, "magnetic_order": "antiferromagnetic"}, "notes_on_the_results": {"notes": ["By Löwdin's projections, Cl1's p orbital along the axis of Vzz holds 1.89 electrons, and the two across it 1.84 each on average; Cl2's p orbital along the axis of Vzz holds 1.83 electrons, and the two across it 1.89 each on average; Cl3's p orbital along the axis of Vzz holds 1.89 electrons, and the two across it 1.85 each on average. These counts move charge from anions to cations, so they compare only between sites with like neighbours, and to about 0.03 electron. In our tests an imbalance of under 0.2 electron followed the gradient poorly."]}, "run_times": {"this_property": ["r²SCAN+U+rVV10 single point with electric field gradients (30 atoms, 64 k-points, spin-polarised): 44 s on 16 vCPUs (AMD EPYC).", "r²SCAN+U+rVV10 single point (30 atoms, 64 k-points, spin-polarised): 2.4 min on 16 vCPUs (Intel Xeon).", "Together these used 50 vCPU-minutes."]}}